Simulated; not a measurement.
{"formula": "La6SnP4", "space_group": "Cmcm", "property": "Bader charges", "method": {"name": "r²SCAN+rVV10, with Bader's analysis of the density", "program": "our DFT code", "known_error": "In our tests on over 100 crystals, our DFT code's and VASP's mean charges of an element differed by 0.01 e in the median, and by about 0.3 e at most, in perchlorates, where our DFT code's match a calculation with all the electrons."}, "notes": ["Sites are numbered by element in the order of the structure's list, and are given only where an element's atoms differ by 0.05 e or more.", "A Bader charge is not an oxidation state: in a salt it's usually smaller, and in an alloy it also counts how the atoms share the space.", "Our own script averages the atoms' charges, and gives any maximum of the density on a bond between two like atoms of a non-metal or metalloid to those atoms.", "Electrons between the atoms, as in an electride, count as an atom's unless the density has a maximum there.", "The values leave out spin–orbit coupling.", "The remaining notes are on the crystal's structure and ground state.", "r²SCAN+rVV10 can give a metal moments that are too large, or that the real one lacks, and can choose the wrong order."], "caution": "The crystal's structure or ground state is in some doubt; see the notes after the results.", "values": {"mean_charges_e": {"La": 1.51, "Sn": -1.86, "P": -1.8}, "charges_of_unlike_sites_e": {"La1": 1.65, "La2": 1.27, "La3": 1.64, "La4": 1.44}, "mean_basin_volumes_Å3": {"La": 25.2, "Sn": 48.0, "P": 32.7}, "electrons_outside_the_atoms_per_formula_unit": 0.03}, "structure": {"cell": {"a": 4.307, "b": 14.048, "c": 21.86}, "sites": [["La", "4a", 0, 0, 0], ["La", "4c", 0, 0.1648, 0.25], ["La", "8f", 0, 0.2737, 0.5818], ["La", "8f", 0, 0.4572, 0.1595], ["Sn", "4c", 0, 0.8371, 0.25], ["P", "8f", 0, 0.0908, 0.1245], ["P", "8f", 0, 0.3621, 0.0416]], "relaxed_in": "r²SCAN+rVV10", "starting_structure": "a calculated one from the Alexandria database"}, "ground_state": {"method": "r²SCAN+rVV10", "program": "our DFT code", "energy_above_hull_meV_per_atom": 2, "magnetic_order": "ferromagnetic", "kind_of_order_is_decided_in_this_method": false}, "notes_on_the_results": {"notes": ["The density has maxima away from the nuclei, whose 0.03 electrons per formula unit belong to no atom.", "The remaining notes are on the crystal's structure and ground state.", "The magnetic order is undecided, since a rougher run with opposed spins, which are slight within the atomic spheres, ended near or below parallel spins and wasn't followed up."]}, "run_times": {"this_property": ["Our DFT code, r²SCAN+rVV10 single point with Bader charges (22 atoms, 160 k-points, spin-polarised): 2.5 min on 16 vCPUs (AMD EPYC)."]}}